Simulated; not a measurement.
{"formula": "Y2Zr2O7", "space_group": "Fd-3m", "property": "Seebeck coefficient against doping and temperature", "of": {"carriers": "holes"}, "method": {"name": "Boltzmann equation at a constant relaxation time, on r²SCAN's bands with spin–orbit coupling", "program": "The DFT code and BoltzTraP2 26.3.1", "known_error": "In our only tests with gaps over 1 eV in r²SCAN, on three oxides and TiCoSb, whose gaps reach 2.2 eV, it fell short of all 14 measured coefficients, typically by a third."}, "notes": ["BoltzTraP2 interpolated the bands from 62 k-points that symmetry leaves distinct, and misses further points near the edges by about 3 meV.", "Each mass is that of one parabolic band with as many holes and the same conductivity or Seebeck coefficient.", "While one sign of carrier conducts, the coefficient depends on how the relaxation time changes with energy, and not on its length. The second set of values has scattering in proportion to the density of states, which in doped crystals missed measurements by more, nearly always falling short, and sometimes had the wrong sign.", "Doping only moves the Fermi level in the static crystal's bands, which is crude at 10²¹ per cm³. Phonon drag and polarons are left out, and whether the crystal can be so doped or so heated isn't calculated.", "The remaining notes are on the crystal's structure and ground state.", "The gap in r²SCAN is typically 20 to 30% too narrow, by our tests."], "caution": "Some of these results are doubtful; see the notes after them.", "structure": {"origin_choice": 2, "cell": {"a": 10.493}, "sites": [["Y", "16c", 0, 0, 0], ["Zr", "16d", 0.5, 0.5, 0.5], ["O", "8a", 0.125, 0.125, 0.125], ["O", "48f", 0.4099, 0.125, 0.125]], "relaxed_in": "r²SCAN", "starting_structure": "a calculated one from the Materials Project"}, "values": {"net_doping_per_cm3": [1e+18, 1e+19, 1e+20, 1e+21], "seebeck_coefficient_microvolt_per_K": {"300 K": [739, 540, 345, 164], "600 K": [806, 607, 409, 211], "900 K": [832, 634, 435, 236]}, "seebeck_coefficient_with_scattering_by_density_of_states_microvolt_per_K": {"300 K": [667, 470, 276, 118], "600 K": [770, 571, 374, 185], "900 K": [809, 611, 413, 216]}, "conductivity_over_relaxation_time_1e18_per_ohm_m_s": {"300 K": [0.017, 0.17, 1.7, 16], "600 K": [0.014, 0.14, 1.4, 13], "900 K": [0.011, 0.11, 1.1, 11]}, "fermi_level_below_the_valence_band_top_eV": {"300 K": [-0.15, -0.1, -0.03, 0.04], "600 K": [-0.37, -0.25, -0.13, 0.0], "900 K": [-0.61, -0.43, -0.25, -0.06]}, "conductivity_mass_in_electron_masses": {"300 K": [1.6, 1.6, 1.6, 1.8], "600 K": [2.0, 2.0, 2.0, 2.1], "900 K": [2.5, 2.5, 2.5, 2.7]}, "seebeck_mass_in_electron_masses": {"300 K": [6.7, 6.7, 6.7, 6.9], "600 K": [5.6, 5.6, 5.6, 5.3], "900 K": [4.6, 4.6, 4.6, 4.3]}, "highest_power_factor_over_relaxation_time_1e10_W_per_m_K2_s": {"300 K": 43, "600 K": 59, "900 K": 59}, "doping_at_that_power_factor_per_cm3": {"300 K": 1e+21, "600 K": 1e+21, "900 K": 1e+21}, "seebeck_coefficient_at_that_power_factor_microvolt_per_K": {"300 K": 164, "600 K": 211, "900 K": 236}, "gap_of_these_bands_eV": 3.4}, "ground_state": {"method": "r²SCAN", "program": "dft", "energy_above_hull_meV_per_atom": 55, "magnetic_order": "none"}, "notes_on_the_results": {"notes": ["The bands have a gap of 3.40 eV, against a gap of 3.40 eV without spin–orbit coupling.", "Within 0.3 eV of their top, the valence bands have maxima at Γ (one valley, shared by 2 bands), at X (3 valleys, shared by 2 bands), at Γ (one valley, 0.07 eV lower), at a point near k = (0.65, 0.51, 0.1) (12 valleys, 0.23 eV lower) and further off at other points. Here k is in the reciprocal axes of the conventional cell. Valleys with a barrier of under 15 meV between them count as one.", "The highest power factor is sought among the dopings of 10¹⁷ to 10²¹ per cm³ that give the coefficient the carriers' own sign, and leave the Fermi level within 0.5 eV of the gap. At 300, 600 and 900 K it is still rising at one of those limits.", "The remaining notes are on the crystal's structure and ground state.", "Learned potentials relaxed some other structures of this formula and put them higher, and DFT didn't calculate them, so one may still be lower."]}, "run_times": {"this_property": ["r²SCAN+SOC single point with band energies, 3 runs (22 atoms, 3×3×3 k-mesh): from 9 s (bands at 10 k-points) to 28 s (bands at 56 k-points) on 16 vCPUs (AMD EPYC), summing to 50 s.", "BoltzTraP2, band interpolation and Boltzmann transport (22 atoms, 21 bands, 62 irreducible k-points): 5 s on 4 vCPUs (AMD EPYC).", "BoltzTraP2, band interpolation and search for valleys (22 atoms, 21 bands, 62 irreducible k-points): 2 s on 4 vCPUs (AMD EPYC).", "Together these used 14 vCPU-minutes."]}}